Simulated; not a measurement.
{"compound": "Re(C5H5)(CO)3", "formula": "C8H5O3Re", "g_per_mol": 335.3, "ligands_with_charges_guessed_from_their_bond_lengths": {"C5H5": "c1cc[cH-]c1, bound by 5 C in the start", "CO": "[C-]#[O+], bound by 1 C in the start"}, "crystal": "This packing is hypothetical. The start is the measured structure of Mn(C5H5)(CO)3 (at 100 K, Louis J. Farrugia et al., 2009, doi:10.1021/ja808303j; COD 4103816), with its Mn replaced by Re. A real crystal of the compound, if there is one, may pack or join in another way, which would probably make it less volatile. As it's used here, it's in P2_1/c and is made of molecules, with 4 C8H5O3Re in a primitive cell.", "method": "Plane-wave PAW DFT in VASP 6.6.1, at 520 eV, without spin–orbit coupling. rev-vdW-DF2 relaxed the crystal, with its cell and in its starting symmetry unless a mode at Γ proved clearly unstable, and the free molecule. r²SCAN-D4, r²SCAN+rVV10 and, in all but the dearest crystals, PBE0-D4 are single points on those structures. The compound is taken to stay this crystal and to evaporate whole: melting, other crystal forms, the loss of a ligand and decomposition weren't calculated, so a value doesn't show that it can be sublimed. Each molecule is in a cube that keeps it over 9 Å from its images, with a dipole correction. The crystal's k-mesh is 3×2×2 for its energies, in a primitive cell of 7.1×10.9×11.6 Å. PBE0's exact exchange is cut off at 7 Å in both phases. No larger or smaller molecule was tried in the vapour. Every method shares rev-vdW-DF2's harmonic vibrations. The crystal has no thermal expansion or disorder, which overstates the entropy of sublimation and the pressure. The gas is ideal, with one conformer and any mirror image. Above its melting point the real pressure is the liquid's, which is lower. The vibrations come from finite differences, of 0.007 Å in the gas and 0.015 Å in the crystal, in a cell of 136 atoms at one k-point, with Phonopy and no dipole–dipole correction. Imaginary modes count as real, and none as under 8 cm⁻¹. By our own approximation, each group that can turn has a weak further spring, so that its entropy tends to a free rotor's and doesn't grow without limit.", "known_errors": ["In a check against measurements, rev-vdW-DF2 met our marks for enthalpies and temperatures, but missed our mark for changes between like compounds. They're mostly halides, carbonyls, cyclopentadienyls and β-diketonates, with no amide or alkoxide. Some vibrations, single points and gases' shapes were redone after its first scores.", "On 69 measured crystals the enthalpy's mean error was 13% in rev-vdW-DF2, 13% in r²SCAN-D4, 19% in r²SCAN+rVV10 and 11% in PBE0-D4, with biases of +8%, +3%, +17% and +3%. Part of that is the measurements', as two of one compound differ by 13% on average, in the 39 that have several. In rev-vdW-DF2 the change between 92 like pairs was off by 14 kJ/mol (81% of its mean size), with the right sign in 40 of the 53 changes of 10 kJ/mol or more.", "On 29, the kelvins at which a measured pressure is reached were off by 8%, 12%, 8% and 12%, in that order of methods, and the pressures by a mean 1.0, 1.6, 1.0 and 1.7 powers of ten. For the 16 metal-organics, hypothetical packings included, log10 of the calculated pressure over the measured one averaged +1.2, +1.9, +0.1 and +2.4, and 9 M(acac)3's entropies of sublimation were 12 to 20% too high, which r²SCAN+rVV10's high enthalpies offset.", "Hypothetical packings were off by 24% in 25 enthalpies and 15% in 6 temperatures, in rev-vdW-DF2. The worst temperature, ZrBr4's, was off by -44%.", "A second DFT program, our DFT code, repeated 44 early crystals' static energies on the same structures. It differed by a mean 1.5% in r²SCAN+rVV10, but was always lower in rev-vdW-DF2: by 4 to 7% for compounds with carbon, and by up to 18% for halides.", "In small crystals, 680 eV (six tested) or finer grids (five) moved the static energies by 0.6% at most. Another 3 Å on the least vacuum and the mesh's least repeat (eleven) moved them by up to 0.3%, or 2% in SbI3. A larger cell for the vibrations moved six crystals' entropies by up to 1.6%, and their lowest optical modes by up to 7%, but in 39 whose first cell had forces of over 0.04 eV/Å it moved the entropy by up to 6%, and in 17 of those a low mode by 10 to 58%. ", "For a random 30 early molecules of over 35 atoms, a longer search of the gas's shapes, from another seed, gained at most 0.6 kJ/mol (0.3% of the static energy). "], "spin": {"net_unpaired_electrons": "0", "about": "No other spin of the crystal's own molecule was calculated."}, "sublimation": [{"change": "Re(C5H5)(CO)3, crystal → Re(C5H5)(CO)3, gas", "static_energy_kJ_per_mol": {"rev-vdW-DF2": 90.7, "r²SCAN-D4": 87.9, "r²SCAN+rVV10": 99.4, "PBE0-D4": 87.9, "range": "11.5 kJ/mol, 13% of their mean size"}, "enthalpy_at_298_K_kJ_per_mol": {"rev-vdW-DF2": 84.2, "r²SCAN-D4": 81.4, "r²SCAN+rVV10": 93.0, "PBE0-D4": 81.4, "range": "11.6 kJ/mol, 14% of their mean size"}, "entropy_at_298_K_and_1_bar_J_per_mol_K": 195, "zero_point_change_kJ_per_mol": -3.4}], "vapour_pressure_over_the_crystal": {"°C": [25, 75, 125], "log10_Pa": {"r²SCAN-D4": [0.9, 2.9, 4.5], "r²SCAN+rVV10": [-1.1, 1.2, 2.9], "PBE0-D4": [0.9, 2.9, 4.5]}, "K_at_which_it_is_133_Pa_(1_Torr)": {"rev-vdW-DF2": 337, "r²SCAN-D4": 326, "r²SCAN+rVV10": 373, "PBE0-D4": 326, "range": "47 K, 14% of their mean size"}}, "parts_of_the_first_static_energy_kJ_per_mol": {"parting_the_rigid_molecules_in_rev-vdW-DF2": 91.2, "their_relaxing_in_the_gas_in_rev-vdW-DF2": -0.6, "the_D4_term_of_r²SCAN-D4": 45.3, "the_D4_term_of_PBE0-D4": 81.6}, "in_rev-vdW-DF2": {"mean_bonds_Å": {"relaxed_crystal": {"Re–C": 2.169}, "gas": {"Re–C": 2.171}}, "crystal": {"density_g_per_cm3": 2.753, "short_contacts_between_molecules_Å": {"O···H": 2.35, "C···H": 2.81, "O···C": 3.19, "Re···C": 4.18}, "lowest_optical_modes_at_Γ_cm-1": "19 22 28 34 36 36 45 46 51 55 56 57", "space_group": "P2_1/c", "hall_symbol": "-P 2ybc", "cell_Å_and_degrees": [10.897, 7.059, 12.08, 90.0, 119.454, 90.0], "fractional_sites": "Re 0.2672 0.5130 0.7943; O 0.3842 0.8274 0.9984; O 0.1423 0.8018 0.5747; O 0.5453 0.4899 0.7858; C 0.3415 0.7105 0.9193; C 0.1943 0.6952 0.6603; C 0.4396 0.5039 0.7886; C 0.1171 0.3839 0.8593; C 0.0526 0.3612 0.7249; C 0.2455 0.2751 0.9171; C 0.1407 0.2395 0.6984; C 0.2597 0.1876 0.8175; H 0.0764 0.4685 0.9092; H 0.9534 0.4244 0.6545; H 0.3181 0.2607 0.0186; H 0.1194 0.1923 0.6050; H 0.3468 0.0984 0.8298"}, "gas": {"Re(C5H5)(CO)3": {"search": "The learned potential OrbMol-v2 relaxed 24 shaken starts, with any groups turned, and no other isomer tried. DFT relaxed the shape that it has in the crystal's start, and the potential's lowest. They ended within 0.3 kJ/mol. One ring was then turned halfway to its next atom and it was relaxed again, which gained under 0.3 kJ/mol, if anything.", "ligand_atoms_at_bonding_distance": "Re has 8 C", "dipole_D": 5.15, "symmetry_within_0.3_Å": {"symmetry_number": 1}, "structure_Å": "Re -0.004 0.002 0.019; O -2.224 1.840 1.120; O 2.054 1.075 2.053; O -0.805 -2.296 1.915; C -1.371 1.132 0.745; C 1.245 0.666 1.314; C -0.505 -1.398 1.230; C 0.104 0.942 -2.105; C 1.388 0.411 -1.790; C -0.826 -0.155 -2.150; C 1.271 -1.010 -1.646; C -0.105 -1.350 -1.862; H -0.130 1.987 -2.292; H 2.305 0.986 -1.684; H -1.887 -0.086 -2.377; H 2.079 -1.704 -1.434; H -0.526 -2.352 -1.821"}}}, "doubts": ["Some of these results are doubtful; see the notes after them."], "notes_on_the_results": {"doubts": ["Free Re(C5H5)(CO)3 has 1 mode under 15 cm⁻¹ in size. Unless it's only a group's turning, such a mode swings too far in the harmonic model, and each may overstate the pressure two to four times."]}, "run_times": ["r²SCAN single point on a molecule, to choose its spin, in VASP (17 atoms): 81 s on 16 vCPUs (AMD EPYC).", "rev-vdW-DF2 relaxation of a crystal and its cell in VASP (68 atoms): 1,957 s on 16 vCPUs (Intel Xeon).", "rev-vdW-DF2 force constants of a crystal by finite differences in VASP, 3 runs (136 atoms): 7,050 to 13,415 s each on 16 vCPUs (AMD EPYC, Intel Xeon).", "phonons and free energies from the force constants, in Phonopy, 2 runs (68 atoms): 4 to 5 s each on 4 vCPUs (AMD EPYC).", "single points on a crystal, up to r²SCAN+rVV10, in VASP (68 atoms): 861 s on 16 vCPUs (AMD EPYC).", "single points on a crystal, up to PBE0, in VASP (68 atoms): 3,990 s on 32 vCPUs (AMD EPYC).", "rev-vdW-DF2 single point on a molecule in its crystal's shape, in VASP (17 atoms): 73 s on 16 vCPUs (Intel Xeon).", "a search of a molecule's shapes, with the learned potential OrbMol-v2 (17 atoms): 55 s on 8 vCPUs (AMD EPYC).", "rev-vdW-DF2 relaxation of a molecule in VASP, 3 runs (17 atoms): 572 to 871 s each on 16 vCPUs (AMD EPYC, Intel Xeon).", "rev-vdW-DF2 force constants of a molecule by finite differences in VASP (17 atoms): 1,814 s on 16 vCPUs (AMD EPYC).", "single points on a molecule, up to r²SCAN+rVV10, in VASP (17 atoms): 276 s on 16 vCPUs (AMD EPYC).", "single points on a molecule, up to PBE0, in VASP (17 atoms): 547 s on 16 vCPUs (AMD EPYC)."]}